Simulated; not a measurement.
{"formula": "Zn4Ta2O9", "space_group": "P-1", "property": "band gap", "method": {"name": "HSE06, without phonons or spin–orbit coupling, but for the values that name the coupling", "program": "dft"}, "notes": ["The change that spin–orbit coupling makes to the gap is from HSE06 made self-consistent with it.", "Coordinates of k are in the reciprocal axes of the conventional cell."], "structure": {"cell": {"a": 8.735, "b": 8.805, "c": 10.367, "alpha": 87.17, "beta": 87.34, "gamma": 61.31}, "sites": [["Zn", "2i", 0.0068, 0.258, 0.2308], ["Zn", "2i", 0.04, 0.3441, 0.5664], ["Zn", "2i", 0.1028, 0.561, 0.0585], ["Zn", "2i", 0.2215, 0.8006, 0.2571], ["Zn", "2i", 0.3283, 0.5955, 0.5453], ["Zn", "2i", 0.3394, 0.0641, 0.0695], ["Zn", "2i", 0.3611, 0.6738, 0.9613], ["Zn", "2i", 0.4283, 0.8951, 0.4522], ["Ta", "1a", 0, 0, 0], ["Ta", "1b", 0, 0, 0.5], ["Ta", "2i", 0.3068, 0.002, 0.7423], ["Ta", "2i", 0.3251, 0.3538, 0.2969], ["Ta", "2i", 0.3328, 0.3532, 0.8009], ["O", "2i", 0.0898, 0.0483, 0.3373], ["O", "2i", 0.0926, 0.7593, 0.9417], ["O", "2i", 0.0969, 0.056, 0.8372], ["O", "2i", 0.1166, 0.7537, 0.446], ["O", "2i", 0.1267, 0.4128, 0.9074], ["O", "2i", 0.1259, 0.4076, 0.4061], ["O", "2i", 0.218, 0.5631, 0.701], ["O", "2i", 0.2233, 0.9527, 0.5829], ["O", "2i", 0.2228, 0.2639, 0.1712], ["O", "2i", 0.2303, 0.9139, 0.078], ["O", "2i", 0.2378, 0.572, 0.2019], ["O", "2i", 0.2407, 0.2351, 0.6728], ["O", "2i", 0.4099, 0.0869, 0.8798], ["O", "2i", 0.4364, 0.4216, 0.9253], ["O", "2i", 0.442, 0.7668, 0.813], ["O", "2i", 0.4527, 0.4008, 0.4247], ["O", "2i", 0.4542, 0.7534, 0.3108], ["O", "2i", 0.4631, 0.0924, 0.3756]], "relaxed_in": "r²SCAN", "starting_structure": "a calculated one from the Materials Project"}, "values": {"band_gap_eV": 4.73, "gap_type": "indirect", "valence_top_at": "zone-boundary point k = (0, 0.5, 0.5)", "conduction_bottom_at": "zone-boundary point k = (0.5, 0, 0)", "least_direct_gap_eV": 4.85, "least_direct_gap_at": "zone-boundary point k = (0, 0.5, 0.5)", "band_gap_with_spin_orbit_eV": 4.7, "least_direct_gap_with_spin_orbit_eV": 4.79}, "ground_state": {"method": "r²SCAN", "program": "dft", "energy_above_hull_meV_per_atom": 29, "band_gap_eV": 3.53, "band_gap_with_spin_orbit_eV": 3.49, "magnetic_order": "none"}, "notes_on_the_results": {"on_the_method": {"known_error": "In our tests on 35 oxides of early transition metals to which it gave over 4 eV, HSE06's gap was always wider than the measured one, mostly an edge of absorption, by 1.0 eV on average."}}, "run_times": {"this_property": ["HSE06 single point with band energies, 2 runs (60 atoms): 44 s (8 k-points, bands at 1 k-point) and 70 s (12 k-points, bands at 6 k-points) on 32 vCPUs (AMD EPYC).", "HSE06+SOC single point with band energies (60 atoms, 8 k-points, bands at 1 k-point): 4.3 min on 32 vCPUs (AMD EPYC).", "Together these used 3.3 vCPU-hours."]}}